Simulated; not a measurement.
{"formula": "Tl5Se2I", "space_group": "I4/mcm", "property": "phonon spectrum", "method": {"name": "harmonic phonons by finite displacements in r²SCAN+rVV10", "program": "The DFT code for the forces and phonopy 4.13 for the interpolation, with our own scripts for the force constants and sums", "known_error": "In our tests of r²SCAN on insulators without moments, the highest optical frequency at Γ, without any longitudinal shift, was typically 1.3% from the measured one (91 crystals) and the entropy at 298 K 1.2% (62), with nine in ten within about 6 and 4%, but one soft polar mode was 30% too low."}, "notes": ["The force constants are from frozen waves at 4 distinct wavevectors, on a superlattice that is at least 17 Å across.", "The LO–TO splitting is from Born charges and ε∞ found by perturbation theory with r²SCAN.", "The optical frequencies at Γ are without the shift of the longitudinal modes.", "The sums over the modes are given whether or not the crystal survives to each temperature, and leave out anharmonicity and thermal expansion.", "An instability between the calculated wavevectors could be missed, as could a weak one to a uniform strain.", "The Debye temperature is that of a Debye spectrum with the same mean frequency, and can lie far from the usual one, which rests on the sound waves.", "The dispersion's lines are in the reciprocal axes of the conventional cell, and run from Γ up to the wave that doubles the primitive cell. A point with * is interpolated, which is least sure for the lowest branches, and can make a real mode imaginary. At ζ = 0 the longitudinal modes have their shift for that direction.", "Wavevectors q are in the reciprocal axes of the conventional cell.", "The vibrations are calculated without spin–orbit coupling, which can shift them with such heavy atoms.", "The remaining notes are on the crystal's structure and ground state.", "Without spin–orbit coupling, a narrow gap in r²SCAN+rVV10 of a compound of Sb, Te, Hg or Tl can be too wide as well as too narrow.", "With spin–orbit coupling a gap in r²SCAN+rVV10 is usually too narrow, so it needn't be nearer the real one than the gap without."], "structure": {"cell": {"a": 8.671, "c": 13.521}, "sites": [["Tl", "4c", 0, 0, 0], ["Tl", "16l", 0.1436, 0.6436, 0.1399], ["Se", "8h", 0.3385, 0.8385, 0], ["I", "4a", 0, 0, 0.25]], "relaxed_in": "r²SCAN+rVV10", "starting_structure": "a calculated one from the Materials Project"}, "values": {"has_imaginary_modes": false, "highest_frequency_cm-1": 136, "optical_frequencies_at_gamma_cm-1": [29, 30, 30, 31, 31, 33, 34, 34, 36, 37, 37, 40, 40, 40, 43, 43, 45, 45, 47, 51, 51, 57, 57, 58, 63, 63, 65, 65, 65, 66, 73, 76, 76, 81, 85, 86, 86, 86, 94, 94, 98, 100, 106, 115, 126], "highest_longitudinal_frequency_at_gamma_cm-1": 131, "frequencies_at_zone_boundary_cm-1": {"q = (1/2, 1/2, 0)": [17, 19, 21, 22, 26, 27, 29, 29, 29, 31, 35, 35, 36, 36, 38, 40, 42, 43, 45, 47, 48, 50, 52, 52, 54, 57, 59, 61, 62, 62, 62, 64, 69, 70, 71, 74, 82, 83, 86, 86, 93, 96, 96, 106, 112, 115, 118, 131], "q = (0, 0, 1)": [19, 19, 19, 24, 26, 26, 30, 30, 31, 31, 35, 35, 35, 37, 37, 41, 43, 43, 45, 46, 46, 46, 49, 51, 52, 60, 60, 61, 61, 63, 65, 66, 66, 66, 79, 79, 83, 83, 89, 89, 90, 97, 97, 100, 110, 110, 128, 136], "q = (1/2, 0, 1/2)": [19, 19, 25, 25, 29, 29, 31, 31, 34, 34, 36, 36, 38, 38, 40, 40, 45, 45, 47, 47, 48, 48, 49, 49, 50, 50, 59, 59, 62, 62, 63, 63, 65, 65, 85, 85, 86, 86, 91, 91, 94, 94, 100, 100, 113, 113, 124, 124]}, "dispersion_cm-1": {"(ζ, 0, 0)": {"ζ = 0": [0, 0, 0, 29, 30, 30, 31, 31, 33, 34, 34, 36, 37, 37, 40, 40, 40, 43, 43, 45, 45, 47, 51, 51, 57, 58, 59, 63, 63, 65, 65, 66, 73, 73, 76, 81, 85, 86, 86, 86, 86, 94, 98, 100, 106, 115, 126, 131], "ζ = 1/2*": [18, 20, 22, 25, 27, 29, 29, 30, 32, 32, 33, 35, 36, 38, 41, 42, 42, 43, 44, 48, 48, 49, 49, 51, 51, 57, 59, 59, 61, 62, 63, 65, 65, 65, 83, 85, 86, 87, 91, 92, 93, 94, 97, 106, 109, 114, 119, 130], "ζ = 1": [19, 19, 19, 24, 26, 26, 30, 30, 31, 31, 35, 35, 35, 37, 37, 41, 43, 43, 45, 46, 46, 46, 49, 51, 52, 60, 60, 61, 61, 63, 65, 66, 66, 66, 79, 79, 83, 83, 89, 89, 90, 97, 97, 100, 110, 110, 128, 136]}, "(ζ, ζ, 0)": {"ζ = 0": [0, 0, 0, 29, 30, 30, 31, 31, 33, 34, 34, 36, 37, 37, 40, 40, 40, 43, 43, 45, 45, 47, 51, 51, 57, 58, 59, 63, 63, 65, 65, 66, 73, 73, 76, 81, 85, 86, 86, 86, 86, 94, 98, 100, 106, 115, 126, 131], "ζ = 1/4*": [13, 14, 26, 28, 28, 29, 29, 30, 31, 31, 33, 34, 35, 37, 41, 42, 42, 42, 43, 45, 47, 48, 49, 50, 54, 56, 59, 61, 63, 65, 66, 66, 68, 72, 73, 83, 85, 86, 86, 88, 95, 96, 96, 98, 110, 114, 120, 132], "ζ = 1/2": [17, 19, 21, 22, 26, 27, 29, 29, 29, 31, 35, 35, 36, 36, 38, 40, 42, 43, 45, 47, 48, 50, 52, 52, 54, 57, 59, 61, 62, 62, 62, 64, 69, 70, 71, 74, 82, 83, 86, 86, 93, 96, 96, 106, 112, 115, 118, 131]}, "(0, 0, ζ)": {"ζ = 0": [0, 0, 0, 30, 30, 31, 31, 31, 33, 34, 34, 36, 37, 37, 40, 40, 40, 43, 43, 45, 45, 47, 51, 51, 57, 57, 58, 63, 63, 65, 65, 65, 66, 73, 76, 76, 85, 86, 86, 86, 88, 94, 94, 100, 106, 115, 123, 126], "ζ = 1/2*": [12, 12, 19, 29, 29, 30, 30, 32, 32, 33, 34, 38, 38, 39, 39, 39, 43, 43, 43, 45, 46, 46, 48, 52, 54, 56, 59, 59, 61, 61, 66, 66, 66, 69, 78, 78, 84, 86, 87, 87, 90, 95, 95, 100, 108, 112, 126, 131], "ζ = 1": [19, 19, 19, 24, 26, 26, 30, 30, 31, 31, 35, 35, 35, 37, 37, 41, 43, 43, 45, 46, 46, 46, 49, 51, 52, 60, 60, 61, 61, 63, 65, 66, 66, 66, 79, 79, 83, 83, 89, 89, 90, 97, 97, 100, 110, 110, 128, 136]}}, "density_of_states": {"bin_width_cm-1": 10, "percent_of_modes": [0, 3, 11, 17, 17, 9, 13, 2, 10, 8, 2, 4, 3, 1]}, "mean_frequency_cm-1": 59, "mean_frequency_by_element_cm-1": {"Tl": 46, "Se": 91, "I": 63}, "debye_temperature_of_the_mean_frequency_K": 114, "widest_gap_cm-1": 0, "zero_point_energy_meV_per_atom": 11.0, "vibrational_free_energy_meV_per_atom": {"50 K": 7, "100 K": -6, "200 K": -50, "298 K": -106, "600 K": -322, "1000 K": -669}, "vibrational_entropy_J_per_K_mol_atoms": {"50 K": 18.0, "100 K": 32.9, "200 K": 49.5, "298 K": 59.4, "600 K": 76.7, "1000 K": 89.5}, "isochoric_heat_capacity_J_per_K_mol_atoms": {"50 K": 19.3, "100 K": 23.2, "200 K": 24.5, "298 K": 24.7, "600 K": 24.9, "1000 K": 24.9}, "isochoric_specific_heat_at_298_K_J_per_g_K": 0.151, "mean_on_site_force_constant_N_per_m": {"Tl": 30, "Se": 42, "I": 33}, "rms_displacement_along_one_axis_at_298_K_Å": {"Tl": 0.172, "Se": 0.156, "I": 0.161}, "rms_displacement_along_one_axis_at_0_K_Å": {"Tl": 0.046, "Se": 0.053, "I": 0.05}, "rms_displacement_by_axis_at_298_K_Å": {"Tl": {"c": 0.17, "perpendicular to c": 0.173}, "Se": {"c": 0.186, "perpendicular to c": 0.138}, "I": {"c": 0.149, "perpendicular to c": 0.167}}}, "measured": ["Measured: standard entropy 449 J/(mol K) (298 K, EMF)."], "ground_state": {"method": "r²SCAN+rVV10", "program": "dft", "energy_above_hull_meV_per_atom": 0, "magnetic_order": "none"}, "notes_on_the_results": {"notes": ["The zone's boundary is listed only where a wave doubles the cell. The softest mode there has 77% of its kinetic energy on Tl and 13% on I, and moves the atoms mostly perpendicular to c.", "The spectrum has no gap wider than 6 cm⁻¹."]}, "run_times": {"this_property": ["r²SCAN+rVV10 single point, 36 runs: from 14 s (16 atoms, 128 k-points) to 2.0 min (32 atoms, 64 k-points) on 16 vCPUs, summing to 39 min.", "r²SCAN DFPT permittivity and Born charges with their ground state (16 atoms, 75 k-points, further k-points of its own for the field's response): 92 s on 16 vCPUs (AMD EPYC).", "phonopy, phonon spectrum and thermal properties from given force constants (16 atoms): 3 s on 4 vCPUs (AMD EPYC).", "phonopy, phonon density of states from given force constants (16 atoms): 2 s on 4 vCPUs (AMD EPYC).", "phonopy, phonon dispersion from given force constants (16 atoms): 1 s on 4 vCPUs (AMD EPYC).", "Together these used 11 vCPU-hours."]}}